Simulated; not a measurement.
{"formula": "Ta5CrMn4", "space_group": "P4/mmm", "property": "magnetic ground state among collinear orders", "method": {"name": "r²SCAN", "program": "dft", "known_error": "On metals of V to Ni other than oxides and halides in our tests, it told rightly whether a magnet has a net moment or is an antiferromagnet in 82 of 96, made strong magnets' net moments 14% too large on average, and gave moments to 13 of 22 that have no magnetic order. Its competing phases and elements may have used any of our builds. Put on one zero, their energies agreed within 0.13 meV per atom in nine of ten, but about one magnetic run in fifty ended in another state."}, "notes": ["The moments are spins alone, and a site's is that within a sphere whose radius is about 0.4 of its atom's shortest bond.", "A label such as Ta3 counts that element's sites, in the structure's order.", "The values with spin–orbit coupling rest on a further run, with no atom moved and the spins started along c. All the others leave it out.", "Moments that are too large can reverse the polarisation's sign, as they do in iron.", "r²SCAN puts the magnetic metals Cr, Fe and Co too low in energy beside many of their compounds, so one that has been made can seem unstable, most of all where that element is among its competing phases.", "In our tests r²SCAN made most magnetic metals' net moments too large, a few by over half. A weak moment can be several times too large, and even a large one may not be real."], "caution": "Some of these results are doubtful; see the notes after them.", "structure": {"cell": {"a": 3.052, "c": 15.306}, "sites": [["Ta", "1a", 0, 0, 0], ["Ta", "2g", 0, 0, 0.1988], ["Ta", "2g", 0, 0, 0.3976], ["Cr", "1d", 0.5, 0.5, 0.5], ["Mn", "2h", 0.5, 0.5, 0.0992], ["Mn", "2h", 0.5, 0.5, 0.2977]], "relaxed_in": "r²SCAN", "starting_structure": "a calculated one from the Alexandria database"}, "values": {"magnetic_order": "ferromagnetic", "kind_of_order_is_decided_in_this_method": true, "net_moment_μB_per_formula_unit": 0.81, "magnetisation_T": 0.066, "site_moments_μB": {"Ta3": -0.15, "Cr": 1.0, "Mn1": 0.03, "Mn2": 0.13}, "spin_polarisation_at_fermi_level_percent": -31, "with_spin_orbit": {"sizes_of_spin_moments_μB": {"Ta": {"from": 0.01, "to": 0.15}, "Cr": 0.97}, "net_spin_moment_μB_per_formula_unit": 0.79}, "without_it_on_the_same_k_points": {"sizes_of_spin_moments_μB": {"Ta": {"from": 0.01, "to": 0.15}, "Cr": 1.01}, "net_spin_moment_μB_per_formula_unit": 0.84}, "list_of_orders": [{"order": "parallel spins", "energy_meV_per_magnetic_atom": 0}, {"order": "spins opposed in none of the Cr–Cr pairs at 3.05 Å and all at 15.30 Å", "energy_meV_per_magnetic_atom": 3.3}, {"order": "spins opposed in half of the Cr–Cr pairs at 3.05 Å and all at 15.30 Å (0.6 μB on Cr)", "energy_meV_per_magnetic_atom": 63}, {"order": "spins opposed in half of the Cr–Cr pairs at 3.05 Å and none at 15.30 Å (0.4 μB on Cr)", "energy_meV_per_magnetic_atom": 73}]}, "ground_state": {"method": "r²SCAN", "program": "dft", "energy_above_hull_meV_per_atom": 17}, "notes_on_the_results": {"notes": ["By their coarse meshes of k-points, the list's energies can be several meV off.", "The polarisation is averaged over about 0.1 eV, and is negative since it favours the minority spin.", "This is the lowest state found from 20 collinear starts. The list's distances and energies, per Cr, are from rougher runs with fewer k-points, on the structure relaxed from parallel spins. With the two compared states relaxed and with the full k-points, the best other state lies 4.8 meV per Cr higher. The list leaves out the state without moments, which lies at +79."]}}